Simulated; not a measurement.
{"formula": "Bi2NpMoO8", "space_group": "C2/m", "property": "orbital make-up of the electronic states", "method": {"name": "r²SCAN+U (U = 1 eV on Np and 2.7 eV on Mo), with Löwdin's projections of the states", "program": "dft", "known_error": "We haven't tested it with a U on an f shell, and without a U another choice of orbitals often changes a share by 10 to 60% of itself, and typically moves a centre by 0.1 eV, or by 0.3 for an early metal's d and 0.7 for a metal's p."}, "notes": ["The DFT code projects the states on free atoms' orbitals, made orthogonal by Löwdin's method, and our own script averages over energy, so counts and shares are approximate.", "A shell's centre is the mean energy of the middle 80% of its filled states, over all its element's atoms, and its marks are the means around their 10% and 90% points. Its count includes its share of the bonds, so a formally empty shell has one too.", "What a shell has below the lowest energy that is counted, as in the 2s bands of N, O and F, is left out, so its count can be short.", "Energies are from the valence-band top, and states are counted down to −12 eV, or −17 for Bi 6s. A shell may have gaps between its marks, so its centre is a mean and needn't be a level. Weight in a distant band can pull a mark far out, and the centre too.", "The U lowers the filled states of the shell that it acts on and raises the empty ones, so these figures depend on its size.", "In reality the 5f states of Np are much changed by spin–orbit coupling and by correlation, which are left out, so their figures are only a rough guide.", "The shares of the highest filled and the lowest empty state are means over any states that are degenerate with them. Those within 0.3 eV can differ, since a flatter band nearby can outweigh that state.", "The rest of the states lies in shells that aren't named, such as most elements' outer s, or in no orbital, as between the atoms. Most metals' empty p shells aren't projected on, so their neighbours' counts and shares take in part of that weight.", "The d shell of Np is wide enough to take in part of the neighbours' states, so its weight in the filled states can be too high.", "These states are calculated without spin–orbit coupling, which would split Bi 6p.", "The remaining notes are on the crystal's structure and ground state.", "The ground state's moments on neptunium are the spins alone, without the orbital moments that spin–orbit coupling brings. The real moments on neptunium, and their order, may be quite different, or they may vanish.", "The gap in r²SCAN+U may be too narrow, but a U on Mo or W can also open a gap in a crystal that is really a metal.", "r²SCAN+U can choose the wrong magnetic order, or give one to a crystal that really has none."], "caution": "The crystal's structure or ground state is in some doubt; see the notes after the results.", "structure": {"cell": {"a": 7.357, "b": 7.157, "c": 6.802, "beta": 91.98}, "sites": [["Bi", "4i", 0.4868, 0, 0.737], ["Np", "2a", 0, 0, 0], ["Mo", "2c", 0, 0, 0.5], ["O", "4g", 0, 0.2725, 0], ["O", "4h", 0, 0.2821, 0.5], ["O", "4i", 0.1701, 0, 0.2489], ["O", "4i", 0.1813, 0, 0.7327]], "relaxed_in": "r²SCAN+U (U = 1 eV on Np and 2.7 eV on Mo)", "starting_structure": "a calculated one from the Alexandria database"}, "values": {"filled_shells": {"Bi 6s": {"electrons_per_atom": 1.8, "centre_eV": -8.68, "lower_mark_eV": -10.4, "upper_mark_eV": -1.2}, "Bi 6p": {"electrons_per_atom": 1.2, "centre_eV": -4.87, "lower_mark_eV": -6.3, "upper_mark_eV": -2.4}, "Np 6d": {"electrons_per_atom": 1.6, "centre_eV": -4.7, "lower_mark_eV": -6.2, "upper_mark_eV": -3.0}, "Np 5f": {"electrons_per_atom": 3.6, "centre_eV": -2.6, "lower_mark_eV": -4.5, "upper_mark_eV": -1.1}, "Mo 4d": {"electrons_per_atom": 3.7, "centre_eV": -3.66, "lower_mark_eV": -6.0, "upper_mark_eV": -0.4}, "O 2p": {"electrons_per_atom": 4.8, "centre_eV": -3.62, "lower_mark_eV": -5.7, "upper_mark_eV": -1.7}}, "shares_within_0.3_eV_of_the_valence_band_top_percent": {"O 2p": 44, "Mo 4d": 37, "Np 5f": 7, "Bi 6p": 4, "Bi 6s": 4, "Np 6d": 1, "the rest": 3}, "shares_within_0.3_eV_of_the_conduction_band_bottom_percent": {"Np 5f": 71, "O 2p": 15, "Mo 4d": 9, "Bi 6p": 2, "the rest": 3}, "shares_of_the_highest_filled_state_percent": {"O 2p": 46, "Mo 4d": 24, "Np 5f": 18, "Bi 6s": 7, "Bi 6p": 1, "the rest": 5}, "shares_of_the_lowest_empty_state_percent": {"Np 5f": 76, "O 2p": 14, "Mo 4d": 4, "Bi 6p": 3, "the rest": 3}, "other_spins_edge_below_the_valence_band_top_eV": 0.6, "other_spins_edge_above_the_conduction_band_bottom_eV": 0.5, "top_and_bottom_have_opposite_spins": false}, "ground_state": {"method": "r²SCAN+U", "program": "dft", "energy_above_hull_meV_per_atom": 225, "magnetic_order": "ferromagnetic"}, "notes_on_the_results": {"notes": ["The remaining notes are on the crystal's structure and ground state.", "The crystal's relaxation began in space group Cmmm with 12 atoms in the primitive cell, and didn't keep that symmetry.", "The electrons with a U may settle in several states, and this is the lowest that a search found in this cell. An order of f orbitals can distort a crystal far more here than it really does."]}, "run_times": {"this_property": ["r²SCAN+U single point with density of states (12 atoms, 100 k-points, 968-point k-mesh for the density of states, spin-polarised): 71 s on 16 vCPUs (Intel Xeon)."]}}